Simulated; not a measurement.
{"formula": "Sr3Al3Ge2SbO14", "space_group": "P321", "property": "point defect", "of": {"defect": "Al vacancy"}, "method": {"name": "HSE06 supercell at one k-point, with the atoms held where r²SCAN left them after a search in PBEsol, and corrected for its size", "program": "VASP 6.6.1, with our DFT code for the band gap and the permittivities, and pydefect 0.10.1 for the correction", "known_error": "This sort of defect wasn't checked systematically, but donors' levels deeper than 0.1 eV were 0.3 eV from measured ones on average, and anion vacancies' 0.5 eV; it binds localised holes less deeply than our study in r²SCAN, by up to 2 eV in the widest gaps."}, "notes": ["Charges from +3 to −3 were calculated, in a supercell of 69 atoms whose images lie 9.7 Å apart. There, at one mean-value k-point, away from Γ, VASP relaxed 56 defect structures with PBEsol, and then, with r²SCAN, the best at each charge that the defect held. A relaxation stops, often at its first step in the second functional, once it is predicted to gain under 4 meV more in the first or 8 meV in the second, and that gain is counted. One that runs out of steps may have up to 50 meV left. The size correction (after Kumagai and Oba) uses a static permittivity of 9.5 to 12.5 by axis.", "VASP then ran HSE06 on seven of the defect's structures and on the perfect cell, with the atoms held. Those are the states that were stable in r²SCAN or might become so, and the hybrid hasn't tested any other charge. The valence-band top is the perfect cell's highest level, moved by r²SCAN's step from its k-point to the true top, and the gap of 5.5 eV is HSE06's by our DFT code. These values leave out spin–orbit coupling, which hardly changes the ground state's gap.", "Only the nearest neighbours are listed, so longer bonds may be left out.", "The remaining notes are on the crystal's structure and ground state.", "The gap in r²SCAN is typically 20 to 30% too narrow, by our tests."], "caution": "Some of these results are doubtful; see the notes after them.", "structure": {"cell": {"a": 8.311, "c": 5.051}, "sites": [["Sr", "3e", 0.4259, 0, 0], ["Al", "3f", 0.7512, 0, 0.5], ["Ge", "2d", "1/3", "2/3", 0.4771], ["Sb", "1a", 0, 0, 0], ["O", "2d", "1/3", "2/3", 0.8167], ["O", "6g", 0.0968, 0.2195, 0.7633], ["O", "6g", 0.1586, 0.6998, 0.334]], "relaxed_in": "r²SCAN", "starting_structure": "a calculated one from the Materials Cloud three-dimensional crystals database, as copied in the data set Massive Atomic Diversity"}, "values": {"host_band_gap_eV": 5.47, "stable_charges": [3, 2, 1, -1, -2, -3], "transition_levels": [{"charges": "+3/+2", "above_valence_band_eV": 0.94, "below_conduction_band_eV": 4.53}, {"charges": "+2/+1", "above_valence_band_eV": 1.24, "below_conduction_band_eV": 4.23}, {"charges": "+1/-1", "above_valence_band_eV": 2.31, "below_conduction_band_eV": 3.15}, {"charges": "-1/-2", "above_valence_band_eV": 2.38, "below_conduction_band_eV": 3.09}, {"charges": "-2/-3", "above_valence_band_eV": 2.64, "below_conduction_band_eV": 2.83}]}, "ground_state": {"method": "r²SCAN", "program": "our DFT code", "energy_above_hull_meV_per_atom": 0, "magnetic_order": "none"}, "notes_on_the_results": {"notes": ["As the Fermi level rises through the gap, the defect's charge goes from +3 to +2, then +1, then −1, then −2, then −3. (+3/+2) lies 0.94 eV above the valence-band top and 4.53 eV below the conduction-band bottom. (+2/+1) lies 1.24 eV above the valence-band top and 4.23 eV below the conduction-band bottom. (+1/−1) lies 2.31 eV above the valence-band top and 3.15 eV below the conduction-band bottom. It takes more than one electron at once (negative U), and there the charge 0 lies 0.69 eV higher. (−1/−2) lies 2.38 eV above the valence-band top and 3.09 eV below the conduction-band bottom. (−2/−3) lies 2.64 eV above the valence-band top and 2.83 eV below the conduction-band bottom.", "Counting from the valence-band top, the study from r²SCAN's energies, in the same gap, has (+3/+2) at 0.58 eV; (+2/+1) at 1.44 eV; (+1/−2) unsettled at 2.07 eV; (−2/−3) at 3.20 eV. That study's energy at a charge of −2 isn't plain r²SCAN's, whose self-interaction tends to spread a carrier. The trapped hole's energy is taken from its orbital, as calculated in the same structure without that carrier.", "At a charge of −3, its 4 nearest O (at first 1.78 Å away) move about 0.25 Å outwards. At a charge of −2, with one unpaired electron and 85% of the atoms' spin on one O, its 4 nearest O (at first 1.78 Å away) move by 0.1 to 0.4 Å outwards. At a charge of −1, one O atom nearby moves 1.0 Å, and then has 1 Ge at 1.74 Å and 1 Sr at 2.43 Å, while 5 other O atoms move 0.5 to 0.9 Å, and two O have formed a bond of 1.47 Å. At a charge of +1, one O atom nearby moves 2.2 Å, into the empty site, and then has 2 O at 1.39 to 1.55 Å. At a charge of +2, with one unpaired electron and 86% of the atoms' spin on two O, one O atom nearby moves 2.1 Å, into the empty site, and then has 2 O at 1.36 to 1.52 Å.", "At a charge of +1, HSE06 leaves a force of 1.5 eV/Å, net of any in the perfect cell, on an atom, so that state might gain up to some tenths of an eV by relaxing. With self-interaction taken out, the study in r²SCAN traps a hole 3.20 eV from the valence-band top, at a charge of −2. Methods can differ by half an eV or more on such a carrier, even on one structure.", "At a charge of +3 and +1 at least one starting structure didn't settle, or rearranged the whole cell, and is left out. At a charge of −1 or above, the vacancy's holes can bond the anions around it in many ways. So further starting structures brought those anions together, or moved one towards the empty site. The most promising new structures, if any, were also relaxed in r²SCAN, and count where it finds them clearly lower. A still lower one isn't ruled out.", "In the study in r²SCAN, the last hole at a charge of +3 is bound hardly more deeply, if at all, than one that traps itself in the perfect crystal, which gains 0.85 eV with its self-interaction avoided. So it may belong or pass to the host, and that charge may not be stable. HSE06 often makes so wide a gap too narrow, by a few tenths of an eV or, in the widest, by over 2 eV, so levels may lie further from one edge or both than is given, and one just inside the true gap may be missed."]}, "run_times": {"this_property": ["Our DFT code, r²SCAN single point (23 atoms, 36 k-points): 21 s on 4 vCPUs (Intel Xeon Platinum 8259CL).", "Our DFT code, HSE06 single point with band energies (23 atoms, 36 k-points, bands at 2 k-points): 74 s on 16 vCPUs (AMD EPYC).", "Our DFT code, r²SCAN single point with band energies (23 atoms, 72 k-points, bands at 4 k-points): 18 s on 4 vCPUs (AMD EPYC).", "Our DFT code, r²SCAN DFPT Γ-point phonons, permittivity and Born charges with their ground state (23 atoms, 36 k-points, further k-points of its own for the field's response): 71 s on 16 vCPUs (AMD EPYC).", "pydefect, finite-size charge corrections, 77 runs: 2 to 5 s each on 4 vCPUs, summing to 3.4 min.", "Its runs, timed or not, include those on the perfect crystal, and the semilocal search for the defect's structures."]}}